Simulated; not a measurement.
{"formula": "V2O3", "space_group": "R-3c", "property": "relaxed structure and ground state", "method": {"name": "r²SCANh", "program": "dft", "in_general": "The crystal is relaxed with density functional theory in a plane-wave PAW code, using r²SCANh, a hybrid of r²SCAN with a tenth of exact exchange, with spin. DFT starts from a learned potential's guess (PET-MAD or PET-OMat) where that lies near the starting structure, and from the starting structure too where the guess goes far. A few collinear magnetic orders are tried wherever a moment survives, and the relaxation keeps the starting symmetry unless such an order lowers it. All this is at 0 K, for perfectly ordered crystals, without zero-point energy, spin–orbit coupling, a Hubbard U or long-range dispersion forces. Here r²SCAN relaxes each crystal first and searches its magnetic orders. r²SCANh then relaxes it again on a coarser k-mesh, and its energy is corrected to the usual mesh by the change that r²SCAN shows between the two. That leaves an error of about 2 meV per atom in an insulator, and up to 20 in a metal. Where both functionals give a crystal no moments and a gap of over 0.15 eV, and r²SCAN shows that the coarser mesh displaces its structure, that is corrected in the same way."}, "caution": "Some of these results are doubtful; see the notes after them.", "values": {"volume_Å3_per_atom": 10.03, "density_g_per_cm3": 4.96, "band_gap_eV": 1.4, "least_direct_gap_eV": 1.5, "magnetic_order": "antiferromagnetic", "net_spin_moment_μB_per_formula_unit": 0.0, "largest_atomic_spin_moment_μB": 1.45}, "structure": {"cell": {"a": 5.007, "c": 13.86}, "sites": [["V", "12c", 0, 0, 0.1506], ["O", "18e", 0.3067, 0, 0.25]], "relaxed_in": "r²SCANh", "starting_structure": "a measured one from the Crystallography Open Database", "before_relaxation": {"space_group": "R-3c", "cell": {"a": 4.942, "c": 14.016}, "sites": [["V", "12c", 0, 0, 0.1533], ["O", "18e", 0.3198, 0, 0.25]]}}, "measured": ["Measured at an unlisted temperature: a = 4.942 Å and c = 14.016 Å (Rozier et al., Zeitschrift für anorganische und allgemeine Chemie 628, 1236, 2002; COD 1532124). The relaxed volume is 1.5% larger. In the measured cell, the relaxed fractional coordinates put every atom within 0.07 Å of its measured place."], "notes_on_the_results": {"notes": ["Relaxed V₂O₃: space group R-3c, 10 atoms in the primitive cell, 10.03 Å³ per atom, 4.96 g/cm³", "Neighbours: V has 6 O (3 at 1.97 and 3 at 2.06 Å) [VO₆ octahedron, angles 80 to 99°]. O has 4 V (2 at 1.97 and 2 at 2.06 Å). The shortest V–V distance is 2.75 Å.", "Formation energy: −2.837 eV per atom, from bcc V (space group Im-3m) and O₂ molecules.", "Magnetism: undecided, since the states that were compared may fill their orbitals differently. The results here are for the one that ends lowest, which is antiferromagnetic, with no net moment. That doubt is from r²SCAN's search. Spins are parallel out to 2.75 Å, and opposed in 2/3 of the V–V pairs at 2.92 Å and in 2/3 at 3.44 Å. The spins form alternating (110) layers, 2.5 Å apart. The moments within atomic spheres, whose radii are about 0.4 of each atom's shortest bond and so grow with it, are V ±1.45 μB. r²SCAN searched the magnetic orders from 14 collinear starts. r²SCANh ran two states with opposed spins, and the lowest was then relaxed in it, as were parallel spins. In r²SCANh it lies 29 meV per V below them.", "This order strains the crystal by up to 2.3% and shifts atoms by up to 0.06 Å, which is averaged out in the structure above. Before that averaging, V has 6 O at 1.93 to 2.11 Å.", "r²SCANh began from r²SCAN's result, and ran on a coarser k-mesh. r²SCAN makes this crystal a metal, unlike r²SCANh, so it can't correct the energy for that mesh, which may leave it off by a few meV per atom.", "r²SCAN had relaxed the crystal to 9.90 Å³ per atom.", "The first relaxation, in r²SCAN, ended with no gap, so r²SCANh was also started from the starting structure. That start ended within 4 meV per atom of the first, which is too near to rank them on these k-meshes. The first one's result is given.", "Band gap (r²SCANh): 1.40 eV, indirect. The least direct gap is 1.50 eV. That is in the zone of the magnetic cell, which is twice as large as the crystal's primitive cell and folds its bands. On this structure r²SCAN has no gap."]}, "run_times": {"this_calculation": ["r²SCAN single point, 23 runs: from 3 s (10 atoms, 200 k-points, light settings) to 1.8 min (10 atoms, 200 k-points, spin-polarised, light settings) on 4 vCPUs, summing to 10 min.", "r²SCAN single point, 27 runs (spin-polarised): from 6 s (20 atoms, 100 k-points, light settings) to 1.7 min (20 atoms, 512 k-points) on 16 vCPUs, summing to 15 min.", "r²SCAN relaxation, 5 runs (spin-polarised): from 62 s (10 atoms, 432 k-points, 6 steps) to 3.2 min (20 atoms, 200 k-points, 8 steps) on 16 vCPUs, summing to 9.3 min.", "r²SCAN+U single point, 38 runs: from 5 s (10 atoms, 5×5×5 k-mesh, light settings) to 35 s (20 atoms, 64 k-points, spin-polarised, light settings) on 4 vCPUs, summing to 11 min.", "r²SCAN+U single point, 3 runs (20 atoms, spin-polarised): from 20 s (64 k-points, light settings) to 39 s (216 k-points) on 16 vCPUs, summing to 91 s.", "r²SCAN+U search for the lowest filling of the orbitals, 4 runs (spin-polarised, light settings): from 5 s (20 atoms, 18 k-points) to 50 s (10 atoms, 25 k-points) on 4 vCPUs, summing to 1.7 min.", "r²SCANh single point, 15 runs (spin-polarised): from 63 s (10 atoms, 128 k-points) to 14 min (20 atoms, 64 k-points) on 16 vCPUs, summing to 1.7 h.", "PBEsol+U single point, 14 runs (spin-polarised): from 2 s (10 atoms, 25 k-points) to 15 s (20 atoms, 18 k-points) on 4 vCPUs, summing to 1.7 min.", "PBEsol+U search for the lowest filling of the orbitals, 7 runs (spin-polarised, light settings): from 27 s (10 atoms, 25 k-points) to 3.6 min (20 atoms, 18 k-points) on 4 vCPUs, summing to 10 min.", "r²SCANh relaxation, 7 runs (spin-polarised): from 12 min (10 atoms, 128 k-points, 7 steps) to 56 min (20 atoms, 64 k-points, 9 steps) on 16 vCPUs, summing to 3.9 h.", "r²SCAN single point with band energies, 2 runs (20 atoms, 432 k-points, spin-polarised): 92 s (bands at 34 k-points) and 2.1 min (bands at 326 k-points) on 16 vCPUs (Intel Xeon).", "r²SCANh single point with band energies (20 atoms, 72 k-points, bands at 3 k-points, spin-polarised): 5.4 min on 16 vCPUs (AMD EPYC).", "Together these used 100 vCPU-hours."]}}